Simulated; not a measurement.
{"formula": "Al5As2PSe3", "space_group": "Pmm2", "property": "phonon spectrum", "method": {"name": "harmonic phonons by finite displacements in r²SCAN", "program": "The DFT code for the forces and phonopy 4.13 for the dynamical matrices, with our own scripts for the force constants, their interpolation and the sums", "known_error": "In our tests of r²SCAN on insulators without moments, the highest optical frequency at Γ, without any longitudinal shift, was typically 1.3% from the measured one (91 crystals) and the entropy at 298 K 1.2% (62), with nine in ten within about 6 and 4%, but one soft polar mode was 30% too low. Those tests had phonopy's usual interpolation, and not this one, which hasn't been tested against measurement. It's least sure for the softest sound waves, which it can make too stiff or too soft, and so for the displacements, above all in layers, chains or molecules."}, "notes": ["The force constants are from frozen waves at 8 distinct wavevectors, on a superlattice that is at least 7 Å across.", "The LO–TO splitting is from Born charges and ε∞ found by perturbation theory with r²SCAN.", "The optical frequencies at Γ are without the shift of the longitudinal modes.", "On a superlattice under 10 Å across the displacements may be off by 5% or more, since it has few of the long waves on which they rest.", "The sums over the modes are given whether or not the crystal survives to each temperature, and leave out anharmonicity and thermal expansion.", "An instability between the calculated wavevectors could be missed, as could a weak one to a uniform strain.", "The Debye temperature is that of a Debye spectrum with the same mean frequency, and can lie far from the usual one, which rests on the sound waves.", "Wavevectors q are in the reciprocal axes of the conventional cell.", "The remaining notes are on the crystal's structure and ground state.", "The gap in r²SCAN is typically 20 to 30% too narrow, by our tests."], "structure": {"cell": {"a": 3.923, "b": 11.793, "c": 5.609}, "sites": [["Al", "1a", 0, 0, 0], ["Al", "2g", 0, 0.3412, 0.0043], ["Al", "2h", 0.5, 0.1637, 0.5115], ["As", "2g", 0, 0.1695, 0.2539], ["P", "1c", 0.5, 0, 0.7572], ["Se", "1b", 0, 0.5, 0.2478], ["Se", "2h", 0.5, 0.3379, 0.7401]], "relaxed_in": "r²SCAN", "starting_structure": "a calculated one, made by putting other elements into a structure from the Materials Project or the Crystallography Open Database and relaxing it with the learned potential PET-OMat"}, "values": {"has_imaginary_modes": false, "highest_frequency_cm-1": 457, "optical_frequencies_at_gamma_cm-1": [54, 56, 73, 92, 105, 106, 110, 110, 130, 147, 155, 165, 179, 236, 254, 281, 284, 331, 339, 342, 354, 354, 355, 380, 386, 405, 412, 414, 430, 445], "highest_longitudinal_frequency_at_gamma_cm-1": 457, "frequencies_at_zone_boundary_cm-1": {"q = (0, 1/2, 0)": [24, 37, 37, 55, 62, 62, 86, 95, 104, 115, 126, 130, 137, 143, 165, 189, 235, 253, 281, 284, 334, 336, 345, 354, 355, 375, 375, 385, 412, 414, 423, 434, 457], "q = (0, 1/2, 1/2)": [48, 69, 72, 74, 74, 85, 86, 88, 90, 103, 110, 116, 124, 161, 173, 186, 238, 248, 281, 286, 339, 345, 353, 354, 358, 366, 378, 397, 411, 411, 416, 434, 446], "q = (0, 0, 1/2)": [48, 68, 72, 74, 75, 79, 85, 90, 92, 94, 104, 116, 127, 159, 184, 191, 235, 247, 281, 286, 336, 352, 352, 353, 358, 371, 372, 398, 407, 411, 419, 435, 449], "q = (1/2, 0, 1/2)": [72, 75, 76, 81, 100, 106, 113, 118, 120, 141, 142, 154, 156, 194, 195, 235, 242, 269, 313, 315, 316, 337, 344, 350, 355, 360, 374, 375, 379, 388, 405, 410, 420], "q = (1/2, 0, 0)": [82, 89, 89, 96, 104, 111, 112, 116, 126, 127, 131, 138, 153, 187, 193, 208, 247, 260, 306, 309, 318, 331, 339, 358, 358, 359, 370, 395, 401, 404, 412, 413, 415], "q = (1/2, 1/2, 1/2)": [84, 85, 86, 88, 90, 104, 112, 113, 119, 136, 138, 154, 155, 194, 196, 236, 241, 268, 312, 316, 326, 327, 349, 350, 351, 361, 367, 372, 383, 392, 401, 410, 421], "q = (1/2, 1/2, 0)": [84, 97, 100, 101, 101, 107, 116, 117, 120, 121, 132, 136, 152, 185, 191, 207, 247, 261, 306, 308, 322, 327, 339, 356, 356, 358, 377, 389, 397, 408, 413, 413, 415]}, "dispersion_cm-1": {"(ζ, 0, 0)": {"ζ = 0": [0, 0, 0, 56, 56, 73, 92, 105, 106, 110, 110, 130, 147, 155, 165, 179, 236, 254, 284, 298, 331, 339, 342, 354, 355, 367, 380, 386, 405, 414, 430, 439, 445], "ζ = 1/4*": [51, 67, 75, 76, 94, 94, 104, 106, 114, 132, 137, 141, 147, 166, 176, 200, 238, 248, 301, 304, 327, 337, 341, 350, 363, 371, 372, 376, 395, 412, 413, 430, 436], "ζ = 1/2": [82, 89, 89, 96, 104, 111, 112, 116, 126, 127, 131, 138, 153, 187, 193, 208, 247, 260, 306, 309, 318, 331, 339, 358, 358, 359, 370, 395, 401, 404, 412, 413, 415]}, "(0, ζ, 0)": {"ζ = 0": [0, 0, 0, 54, 56, 73, 92, 105, 106, 110, 111, 130, 147, 155, 166, 179, 237, 254, 281, 284, 331, 339, 342, 354, 355, 370, 380, 386, 412, 414, 430, 430, 457], "ζ = 1/4*": [15, 22, 38, 45, 61, 66, 93, 97, 105, 110, 121, 130, 140, 150, 165, 185, 236, 253, 281, 284, 332, 337, 344, 354, 355, 371, 380, 385, 412, 414, 425, 433, 457], "ζ = 1/2": [24, 37, 37, 55, 62, 62, 86, 95, 104, 115, 126, 130, 137, 143, 165, 189, 235, 253, 281, 284, 334, 336, 345, 354, 355, 375, 375, 385, 412, 414, 423, 434, 457]}, "(0, 0, ζ)": {"ζ = 0": [0, 0, 0, 54, 56, 73, 92, 105, 106, 110, 111, 130, 147, 156, 165, 179, 236, 254, 281, 284, 331, 342, 354, 354, 355, 357, 381, 386, 405, 412, 427, 445, 446], "ζ = 1/4*": [42, 43, 58, 62, 66, 70, 82, 89, 99, 102, 126, 126, 131, 146, 181, 192, 242, 243, 281, 285, 335, 351, 353, 356, 356, 358, 374, 391, 405, 411, 432, 433, 447], "ζ = 1/2": [48, 68, 72, 74, 75, 79, 85, 90, 92, 94, 104, 116, 127, 159, 184, 191, 235, 247, 281, 286, 336, 352, 352, 353, 358, 371, 372, 398, 407, 411, 419, 435, 449]}}, "density_of_states": {"bin_width_cm-1": 25, "percent_of_modes": [0, 1, 6, 12, 10, 8, 4, 5, 1, 5, 1, 3, 4, 8, 13, 5, 9, 3, 0]}, "mean_frequency_cm-1": 239, "mean_frequency_by_element_cm-1": {"Al": 308, "As": 180, "P": 301, "Se": 142}, "debye_temperature_of_the_mean_frequency_K": 458, "widest_gap_cm-1": 12, "branch_groups": [{"branches": 18, "range_cm-1": [0, 269], "kinetic_energy_percent": {"Se": 44, "As": 27, "Al": 21}}, {"branches": 15, "range_cm-1": [281, 457], "kinetic_energy_percent": {"Al": 75, "P": 10}}], "zero_point_energy_meV_per_atom": 44.4, "vibrational_free_energy_meV_per_atom": {"50 K": 44, "100 K": 41, "200 K": 26, "298 K": 2, "600 K": -112, "1000 K": -322}, "vibrational_entropy_J_per_K_mol_atoms": {"50 K": 2.8, "100 K": 8.7, "200 K": 19.5, "298 K": 27.7, "600 K": 43.9, "1000 K": 56.3}, "isochoric_heat_capacity_J_per_K_mol_atoms": {"50 K": 5.6, "100 K": 11.8, "200 K": 19.0, "298 K": 21.9, "600 K": 24.1, "1000 K": 24.6}, "isochoric_specific_heat_at_298_K_J_per_g_K": 0.435, "mean_on_site_force_constant_N_per_m": {"Al": 170, "As": 185, "P": 193, "Se": 131}, "rms_displacement_along_one_axis_at_298_K_Å": {"Al": 0.095, "As": 0.088, "P": 0.087, "Se": 0.103}, "rms_displacement_along_one_axis_at_0_K_Å": {"Al": 0.052, "As": 0.041, "P": 0.049, "Se": 0.045}, "rms_displacement_by_axis_at_298_K_Å": {"Al": {"a": 0.095, "b": 0.093, "c": 0.097}, "As": {"a": 0.087, "b": 0.087, "c": 0.089}, "P": {"a": 0.086, "b": 0.089, "c": 0.087}, "Se": {"a": 0.113, "b": 0.097, "c": 0.1}}}, "ground_state": {"method": "r²SCAN", "program": "dft", "energy_above_hull_meV_per_atom": 6, "magnetic_order": "none"}, "notes_on_the_results": {"notes": ["For the interpolation, each force constant, apart from the dipoles' part, which is summed by Ewald's method, is shared among its pair's periodic images, with weights that fall as the seventh power of their distance, and the shares are then adjusted to meet Born and Huang's conditions of rotational invariance and zero stress. That leaves the modes at the superlattice's own wavevectors as they were calculated.", "The zone's boundary is listed only where a wave doubles the cell. The softest mode there has 37% of its kinetic energy on As, 28% on Al and 27% on Se, and moves the atoms mostly along a.", "The dispersion's lines are in the reciprocal axes of the conventional cell, and run from Γ up to the wave that doubles the primitive cell. A point with * is interpolated, which is least sure for the lowest branches, and can make a real mode imaginary, or an imaginary one real. At ζ = 0 the longitudinal modes have their shift for that direction. On a superlattice under 10 Å across, a low mode with * can be off by half or more, as one was in our test of HfVGe."]}, "run_times": {"this_property": ["r²SCAN single point, 23 runs (11 atoms, 96 k-points): 23 to 34 s each on 4 vCPUs (AMD EPYC), summing to 11 min.", "r²SCAN single point, 69 runs (22 atoms, 48 k-points): 13 to 58 s each on 16 vCPUs, summing to 21 min.", "r²SCAN DFPT permittivity and Born charges with their ground state (11 atoms, 64 k-points, further k-points of its own for the field's response): 36 s on 16 vCPUs (AMD EPYC).", "phonopy, phonon spectrum and thermal properties from given force constants (11 atoms): 2 s on 4 vCPUs (AMD EPYC).", "phonopy, phonon spectrum and thermal properties from given force constants (11 atoms): 10 s on 1 vCPU (Intel Xeon).", "phonopy, phonon density of states from given force constants (11 atoms): 2 s on 1 vCPU (Intel Xeon).", "phonopy, phonon dispersion from given force constants (11 atoms): 1 s on 1 vCPU (Intel Xeon).", "Together these used 6.6 vCPU-hours."]}}